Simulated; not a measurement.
{"material": "amorphous Sb₄₉Ge₁₄Se₂₀Te₁₇", "family": "selector and phase-change alloys", "design": {"base": "Sb", "second": "Ge", "second_percent": 14, "third": "Se", "third_percent": 20, "fourth": "Te", "fourth_percent": 17}, "nominal_atomic_percent": {"Ge": 14.0, "Sb": 49.0, "Se": 20.0, "Te": 17.0}, "method": "One cell of this glass, which learned potentials quenched from the melt and DFT then relaxed. One cell's values scatter about the glass's. The melts were cooled under a load, which was chosen to bring six trial glasses near their measured densities. So fast a quench leaves more disorder than a real glass has, and the composition may really crystallise or unmix. The cells were relaxed in r²SCAN+rVV10 at one k-point, without spin, first by VASP and then more tightly by our DFT code, which moved this cell's atoms by up to 0.10 Å. The density, the neighbours, the spectrum and HSE06's levels are our DFT code's, of the cells as it left them. The moduli, the formation energy and any dielectric constant are VASP's, of the cells as VASP had left them. A cell counts as relaxed if no force is over 0.15 eV/Å. A learned potential proposes how the ions follow a strain or a field, and directions in which it slides are pinned. That can leave one cell's modulus a fifth too high. The moduli are Voigt's averages, an upper bound. Neighbours are counted within 0.4 Å of the sum of their covalent radii but not across four-membered rings, and their means are over the atoms. The mean bond length averages each kind of bond's median. The formation energy is from the elements' crystals and molecules, whose runs had their own cutoff and k-meshes, with no correction. The electrons' responses are plain r²SCAN's. The spectrum is our DFT code's, of independent electrons on a 2×2×2 mesh, with the empty bands raised by HSE06's shift. Tauc's line is fitted where α is 100,000 to 400,000 per cm. The index is at 1550 nm, from that spectrum alone. The index leaves out the defects' absorption, below the Tauc gap or under 0.25 eV in r²SCAN. A nearly gapless cell's index can be a fifth from the others'. In plain r²SCAN this cell's gap is 0.26 eV at Γ, but 0.04 eV on the spectrum's mesh, so a gap at Γ overstates its band gap.", "check_against_measurements": {"summary": "Against measurements on chalcogenide films and glasses, this method's mean error, and its root-mean-square error in a change, were: density 3% low and 4% (32 cases, and 1 with no value); Young's modulus 14% low and 20% (32 cases); index 7% high and 11% (18 cases); dielectric constant κ 4% high and 24% (8 cases, and 2 with no value); Tauc gap 22% low and 29% (27 cases). Over amorphous materials of all sorts, they were 1% high and 2% for 50 bond lengths, and 1% high and 13% for 53 coordination numbers. Between like materials the Tauc gap did no better than predicting no change. There were too few cases to judge dielectric constant κ. No formation energy or thermal conductivity was compared. The check didn't have our DFT code's relaxation, spectra and levels, so the errors with those are untested.", "properties": {"density": {"bar": "met", "least_change_taken_as_resolved": "10%"}, "Young's modulus": {"bar": "missed, with an error in a change of 20%, against a bar of 13% and 44% for predicting no change", "least_change_taken_as_resolved": "22%"}, "refractive index": {"bar": "missed, with an error in a change of 11%, against a bar of 3.5% and 22% for predicting no change", "least_change_taken_as_resolved": "13%"}, "mean bond length": {"bar": "missed, with an error in a change of 2.7% among films, against a bar of 2% and 22% for predicting no change", "least_change_taken_as_resolved": "4%"}, "mean coordination number": {"bar": "missed, with an error in a change of 13% (15% among films), against a bar of 10% and 69% for predicting no change", "least_change_taken_as_resolved": "17%"}}, "failed": {"Tauc gap, between like materials": "an error in a change of 29%, against a bar of 9% and 24% for predicting no change"}}, "atoms_in_the_cell": {"Ge": 14, "Sb": 50, "Se": 20, "Te": 17}, "density_g_per_cm3": 5.841, "youngs_modulus_gpa": null, "mean_coordination": 2.891, "mean_bond_length_angstrom": 2.765, "formation_energy_ev_per_atom": 0.008, "refractive_index": 5.462, "tauc_gap_ev": 0.289, "bulk_modulus_gpa": null, "shear_modulus_gpa": null, "hse06_gap_between_levels_at_gamma_ev": 0.385, "failures": ["It gave no response to a field. As VASP had left it, its gap in r²SCAN is under 0.25 eV, which is too narrow for a finite field."], "structure_from_the_learned_potential": {"cubic_cell_side_angstrom": 14.465, "positions_angstrom": {"Ge": [[9.329, 6.653, 5.003], [10.128, 4.719, 2.242], [6.292, 13.583, 6.934], [12.095, 1.973, 12.662], [10.912, 5.665, 11.263], [11.213, 1.281, 1.858], [8.462, 6.508, 1.397], [2.507, 10.994, 11.389], [8.088, 0.723, 9.879], [0.536, 0.424, 9.234], [1.667, 11.085, 7.885], [2.93, 9.654, 3.617], [5.356, 12.88, 4.649], [4.308, 8.172, 2.051]], "Sb": [[5.757, 10.433, 1.57], [11.038, 9.851, 3.438], [8.607, 0.794, 12.451], [8.396, 4.977, 10.516], [11.794, 7.756, 0.861], [6.053, 1.986, 0.879], [3.378, 5.866, 12.597], [0.616, 5.063, 13.172], [0.161, 5.266, 10.293], [2.196, 3.43, 6.885], [13.734, 11.204, 9.126], [11.702, 14.343, 4.13], [13.683, 3.857, 4.213], [1.015, 13.035, 6.108], [12.789, 8.909, 7.254], [5.312, 8.343, 9.156], [2.881, 12.471, 3.625], [11.52, 11.579, 1.128], [6.793, 10.635, 11.836], [13.007, 9.841, 13.779], [13.114, 12.457, 11.788], [4.105, 1.088, 11.938], [6.932, 2.886, 7.02], [8.186, 10.672, 14.4], [11.941, 5.289, 7.373], [9.294, 8.042, 13.868], [4.361, 9.444, 5.867], [2.712, 7.189, 10.012], [2.631, 8.28, 14.368], [9.538, 12.404, 4.265], [5.55, 4.155, 2.734], [2.403, 1.505, 2.935], [0.955, 7.925, 4.342], [5.622, 1.004, 8.819], [1.783, 12.739, 0.133], [9.442, 13.126, 8.763], [1.396, 13.393, 11.823], [0.272, 0.585, 1.165], [13.653, 12.801, 2.714], [12.677, 13.098, 7.005], [5.27, 6.817, 4.931], [0.754, 10.14, 1.096], [2.679, 5.596, 4.774], [6.705, 0.424, 3.388], [2.717, 4.367, 2.171], [4.449, 13.049, 1.25], [11.423, 2.89, 5.749], [9.379, 8.988, 9.238], [7.679, 3.51, 13.07], [6.037, 5.875, 7.633]], "Se": [[9.226, 2.568, 1.411], [8.76, 6.782, 7.294], [8.442, 13.374, 2.103], [11.721, 0.107, 14.297], [12.996, 2.952, 1.799], [12.12, 0.198, 10.876], [8.39, 8.091, 3.294], [8.792, 4.444, 4.391], [3.602, 1.907, 14.394], [7.361, 11.72, 8.028], [6.506, 10.772, 4.122], [10.51, 10.114, 7.162], [3.682, 4.982, 8.496], [2.384, 0.198, 7.626], [12.335, 4.006, 10.165], [0.061, 5.313, 7.072], [0.617, 1.713, 4.844], [1.957, 8.787, 7.224], [0.963, 9.23, 11.118], [4.139, 10.261, 13.001]], "Te": [[11.797, 8.009, 10.475], [6.865, 7.766, 11.463], [9.45, 2.783, 9.009], [9.681, 11.354, 11.101], [5.439, 3.555, 11.304], [6.009, 6.091, 0.572], [6.216, 13.786, 12.781], [12.762, 1.385, 7.834], [11.94, 6.869, 4.863], [4.729, 2.286, 5.245], [13.516, 10.562, 4.961], [8.459, 0.436, 6.063], [11.633, 5.268, 13.766], [0.414, 2.157, 13.001], [0.478, 6.931, 1.691], [1.645, 2.787, 9.933], [3.878, 11.509, 9.224]]}}, "structure_relaxed_by_dft": {"cubic_cell_side_angstrom": 14.558, "positions_angstrom": {"Ge": [[9.228, 6.694, 5.012], [10.23, 4.791, 2.215], [6.356, 13.69, 6.938], [11.984, 1.876, 12.688], [11.163, 5.641, 11.349], [11.029, 1.228, 2.003], [8.515, 6.531, 1.395], [2.667, 11.201, 11.438], [8.146, 0.823, 9.884], [0.599, 0.353, 9.232], [1.614, 11.114, 8.058], [2.946, 9.846, 3.689], [5.392, 13.059, 4.597], [4.168, 8.214, 2.132]], "Sb": [[5.675, 10.437, 1.557], [11.035, 9.958, 3.493], [8.646, 0.966, 12.46], [8.665, 5.013, 10.502], [11.82, 7.857, 0.846], [6.133, 2.006, 0.845], [3.57, 5.675, 12.581], [0.674, 4.927, 13.241], [0.317, 5.086, 10.383], [2.095, 3.439, 6.806], [13.964, 10.821, 9.649], [11.857, 14.271, 4.497], [13.634, 3.91, 4.137], [0.973, 12.897, 6.167], [12.809, 8.695, 7.093], [5.462, 8.308, 9.211], [2.895, 12.696, 3.609], [11.522, 11.745, 1.217], [6.686, 10.605, 11.941], [12.997, 10.043, 13.944], [13.361, 12.638, 11.946], [4.12, 1.16, 11.972], [7.01, 2.889, 6.947], [8.133, 10.76, 14.481], [12.002, 5.229, 7.451], [9.302, 8.135, 13.985], [4.368, 9.552, 5.956], [2.917, 7.045, 9.999], [2.456, 8.228, 0.007], [9.635, 12.431, 4.507], [5.631, 4.139, 2.731], [2.319, 1.586, 2.898], [1.02, 8.039, 4.439], [5.692, 1.063, 8.784], [1.678, 12.845, 0.163], [9.475, 13.234, 8.845], [1.563, 13.578, 11.948], [0.046, 0.639, 1.227], [13.686, 12.841, 2.842], [12.819, 13.235, 7.118], [5.347, 6.948, 5.059], [0.719, 10.248, 1.08], [2.777, 5.673, 4.811], [6.844, 0.488, 3.372], [2.826, 4.454, 2.183], [4.43, 13.039, 1.164], [11.442, 2.892, 5.764], [9.711, 9.022, 9.596], [7.758, 3.698, 13.044], [6.15, 5.917, 7.66]], "Se": [[9.229, 2.766, 1.244], [8.629, 7.112, 7.226], [8.685, 13.48, 2.283], [11.67, 0.114, 14.453], [12.934, 2.907, 1.813], [12.234, 0.134, 10.903], [8.344, 8.103, 3.266], [8.874, 4.449, 4.394], [3.66, 1.838, 14.475], [7.403, 11.837, 8.091], [6.497, 10.893, 4.065], [10.701, 10.136, 7.423], [3.653, 5.097, 8.421], [2.326, 0.143, 7.461], [12.523, 3.925, 10.189], [14.544, 5.342, 6.997], [0.55, 1.849, 4.834], [2.014, 8.854, 7.297], [0.973, 9.5, 11.295], [4.186, 10.362, 13.072]], "Te": [[12.134, 7.992, 10.667], [6.779, 7.757, 11.629], [9.58, 2.845, 8.937], [9.789, 11.431, 11.202], [5.431, 3.731, 11.316], [6.072, 6.084, 0.599], [6.288, 13.959, 12.682], [13.024, 1.435, 7.769], [11.856, 6.957, 4.903], [4.726, 2.29, 5.286], [13.517, 10.518, 4.907], [8.557, 0.434, 6.153], [11.84, 5.343, 13.892], [0.21, 2.161, 13.059], [0.453, 7.016, 1.779], [1.815, 2.68, 9.832], [3.929, 11.635, 9.203]]}}, "structure_as_vasp_had_left_it": {"cubic_cell_side_angstrom": 14.559, "positions_angstrom": {"Ge": [[9.246, 6.676, 5.026], [10.237, 4.788, 2.206], [6.349, 13.687, 6.95], [11.964, 1.88, 12.682], [11.15, 5.65, 11.349], [11.023, 1.222, 2.009], [8.519, 6.54, 1.407], [2.672, 11.203, 11.436], [8.147, 0.813, 9.893], [0.609, 0.338, 9.235], [1.616, 11.105, 8.046], [2.95, 9.848, 3.684], [5.382, 13.06, 4.608], [4.183, 8.215, 2.126]], "Sb": [[5.671, 10.46, 1.55], [11.027, 9.944, 3.483], [8.632, 0.931, 12.481], [8.646, 5.01, 10.509], [11.829, 7.867, 0.856], [6.125, 2.006, 0.833], [3.557, 5.682, 12.592], [0.651, 4.947, 13.25], [0.317, 5.096, 10.379], [2.112, 3.422, 6.801], [13.956, 10.827, 9.636], [11.851, 14.275, 4.501], [13.638, 3.924, 4.157], [0.975, 12.896, 6.155], [12.811, 8.693, 7.098], [5.466, 8.328, 9.21], [2.886, 12.702, 3.606], [11.512, 11.747, 1.204], [6.713, 10.631, 11.934], [13.004, 10.047, 13.932], [13.362, 12.64, 11.957], [4.098, 1.171, 11.944], [7.008, 2.899, 6.962], [8.146, 10.782, 14.493], [12.011, 5.236, 7.464], [9.305, 8.148, 13.992], [4.384, 9.553, 5.951], [2.912, 7.061, 10.004], [2.472, 8.233, 14.551], [9.627, 12.426, 4.51], [5.634, 4.148, 2.728], [2.327, 1.594, 2.894], [1.018, 8.044, 4.446], [5.685, 1.062, 8.802], [1.677, 12.858, 0.159], [9.484, 13.231, 8.837], [1.569, 13.589, 11.938], [0.04, 0.653, 1.227], [13.684, 12.84, 2.837], [12.819, 13.23, 7.132], [5.361, 6.938, 5.053], [0.725, 10.25, 1.082], [2.777, 5.671, 4.818], [6.837, 0.49, 3.38], [2.822, 4.466, 2.178], [4.434, 13.072, 1.162], [11.435, 2.888, 5.775], [9.692, 9.013, 9.571], [7.756, 3.678, 13.069], [6.144, 5.908, 7.671]], "Se": [[9.222, 2.76, 1.241], [8.675, 7.028, 7.265], [8.683, 13.485, 2.283], [11.676, 0.113, 14.456], [12.924, 2.914, 1.829], [12.234, 0.134, 10.903], [8.343, 8.102, 3.294], [8.879, 4.432, 4.392], [3.65, 1.85, 14.463], [7.411, 11.827, 8.086], [6.495, 10.895, 4.067], [10.695, 10.134, 7.401], [3.654, 5.098, 8.433], [2.338, 0.133, 7.463], [12.517, 3.931, 10.188], [14.557, 5.325, 7.005], [0.556, 1.849, 4.838], [2.021, 8.841, 7.291], [0.974, 9.501, 11.286], [4.193, 10.35, 13.065]], "Te": [[12.13, 8.001, 10.66], [6.813, 7.774, 11.62], [9.579, 2.842, 8.942], [9.79, 11.429, 11.197], [5.436, 3.741, 11.319], [6.078, 6.091, 0.588], [6.255, 13.943, 12.677], [13.032, 1.435, 7.775], [11.871, 6.954, 4.886], [4.731, 2.295, 5.28], [13.523, 10.514, 4.891], [8.547, 0.432, 6.143], [11.831, 5.347, 13.896], [0.19, 2.17, 13.071], [0.456, 7.022, 1.774], [1.823, 2.673, 9.844], [3.936, 11.627, 9.193]]}}, "notes_on_the_results": {"why_null": "Values of youngs_modulus_gpa, bulk_modulus_gpa and shear_modulus_gpa that aren't known to be sound are left out."}, "run_times": ["melt and quench on a learned NEP in LAMMPS, and an anneal on PET-MAD-S 1.6, 6 runs (99 to 101 atoms): 1,098 to 1,728 s each on 4 vCPUs (AMD EPYC).", "r²SCAN+rVV10 relaxation in our DFT code, 6 runs (99 to 101 atoms): 233 to 567 s each on 8 vCPUs (Intel Xeon).", "r²SCAN optical spectrum and HSE06 levels in our DFT code, 6 runs (99 to 101 atoms): 121 to 156 s each on 16 vCPUs (AMD EPYC)."]}